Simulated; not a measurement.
{"title": "Diffusion of Sb through orthorhombic MoN, as an interstitial", "series": ["Guests in orthorhombic MoN, between the sites", "Sb in conducting nitrides, between the sites"], "method": "Plane-wave PAW DFT in our DFT code, in a neutral periodic cell of the ideal crystal, of fixed size, at 0 K, with no zero-point energy or spin–orbit coupling. The learned potentials PET-MAD-S 1.6 and PET-OMat-S 1.0 proposed starting structures, and give none of the values. r²SCAN relaxed them with quicker settings: a 2×2×2 k-mesh, a smearing of 0.2 eV, coarser grids, larger cores for a host's late metals, and plane waves that fade out around 390 eV. r²SCAN's energies are single points at those structures, on a 7×7×6 mesh (interpolated from a coarser one) with that cutoff at 510 eV and a search for lower electronic and magnetic states, and are extrapolated from a smearing of 0.1 eV to none. PBEsol, RPBE and optB86b-vdW gave single points on the coarse mesh, with spin only where r²SCAN has moments and with those structures stretched to each one's own lattice, and take r²SCAN's correction for the mesh. As a second code, VASP repeated r²SCAN's single points on the coarse mesh, at 600 eV and with its own PAW datasets, and takes the same correction. It's left out where its run seems to have lost the guest's moment, or didn't converge.", "search": "As the barrier was high, each potential led a search of its own. In the one that is kept, the potential found 39 forms and tried 268 paths between them. Over both, r²SCAN made 64 relaxations, screened the saddles that could matter by single points, and made 49 climbing-image elastic bands, from bent starts. No saddle's vibrations were calculated. The search lets the guest push out a host atom that stays near, but adds no other defect to the ideal crystal. This is diffusion through the perfect lattice, while in a real film grain boundaries are often much faster.", "definitions": "The migration barrier is the highest saddle of the lowest path found on which the guest can travel without end, over the defect's lowest form. The highest saddle over the guest's own element is the solution energy plus the barrier. The guest comes from rhombohedral Sb. A relaxation volume is by how much the defect would swell the crystal at a fixed shape (which the bulk modulus also assumes), and directions are on the conventional cell's three axes.", "known_errors": "Interstitials' barriers in compounds haven't been checked against measurements. In tests, a final mesh 1.6 times as dense moved 9 barriers by 0.01 eV on average (0.4% of their size, and 0.03 eV at most), and 21 vacancies' formation energies by 0.03 eV on average (1.4% of their size, and 0.13 eV at most). Cells of twice the size moved 14 barriers by 0.09 eV on average (3.0% of their size, and 0.39 eV at most), and 12 vacancies' formation energies by 0.07 eV on average (2.3% of their size, and 0.29 eV at most). VASP in our DFT code's place moved 7 barriers by 0.01 eV on average (0.3% of their size, and 0.02 eV at most), and 4 vacancies' formation energies by 0.01 eV on average (0.3% of their size, and 0.02 eV at most). The search can miss a lower path or form. Of 53 routes that a test searched again, twice as hard and with other potentials, 4 ended with a saddle or a resting form over 0.1 eV lower, and 2 with one that much higher, by up to 23% of the barrier. ", "doubts": ["Some of these results are doubtful; see the notes after them."], "host": {"name": "orthorhombic MoN", "structure": "MnP type, a distortion of the NiAs stacking, as a model of the hexagonal δ phase, which is unstable at 0 K in r²SCAN", "space_group": "Pnma (62)", "r²SCAN lattice constants, Å": [5.619, 2.854, 5.016], "r²SCAN bulk modulus, GPa": 355, "supercell": "96 sites, at least 10.24 Å from their images", "formation energy, eV per atom": {"r²SCAN": -0.51, "PBEsol": -0.61, "RPBE": -0.22, "optB86b-vdW": -0.59, "r²SCAN in VASP": -0.52}, "r²SCAN mean Bader charges, e": {"Mo": 1.48, "N": -1.48}, "r²SCAN chemical potentials, in eV from the pure elements'": {"Mo-rich": {"Mo": 0.0, "N": -1.03}, "N-rich": {"Mo": -1.03, "N": 0.0}}}, "values": {"migration barrier, eV": {"r²SCAN": 3.51, "PBEsol": 3.59, "RPBE": 3.21, "optB86b-vdW": 3.43}, "solution energy, eV": {"r²SCAN": 10.9, "PBEsol": 10.6, "RPBE": 10.07, "optB86b-vdW": 10.5}, "highest saddle over the guest's own element, eV": {"r²SCAN": 14.41, "PBEsol": 14.19, "RPBE": 13.28, "optB86b-vdW": 13.93}, "directions": "That barrier is for travel along [0 1 0] or any equivalent.", "migration barrier within the (0 0 1) plane or any equivalent (an upper bound), eV": {"r²SCAN": 4.05, "PBEsol": 4.69, "RPBE": 3.95, "optB86b-vdW": 4.38}, "migration barrier in all three dimensions (an upper bound), eV": {"r²SCAN": 4.07, "PBEsol": 4.13, "RPBE": 3.79, "optB86b-vdW": 3.98}, "agreement": "r²SCAN, PBEsol, RPBE and optB86b-vdW put the migration barrier from 3.21 to 3.59 eV, a spread of 11% of r²SCAN's value."}, "rates": {"about": "Each is log₁₀ of a rate in s⁻¹, as ν exp(−E/kT) with that functional's energy. ν is 3.6 THz, the frequency in a sine-shaped well of the limiting hop's r²SCAN height, length and mass. That leaves out the entropy and the number of equivalent hops, which can add two or more decades, and an error of 0.1 eV is 0.75 decades at 400 °C.", "one interstitial's passages over the highest saddle": {"100 °C": {"r²SCAN": -34.8, "PBEsol": -36.0, "RPBE": -30.8, "optB86b-vdW": -33.7}, "400 °C": {"r²SCAN": -13.7, "PBEsol": -14.3, "RPBE": -11.5, "optB86b-vdW": -13.1}, "800 °C": {"r²SCAN": -3.9, "PBEsol": -4.3, "RPBE": -2.5, "optB86b-vdW": -3.5}}}, "the lowest form, in r²SCAN": {"form": "The guest is on a site of N, 0.15 Å from its centre. Empty or shared site: N (2.7 Å from the guest). An atom of N (2.8 Å from the guest) lies off the sites, 1.34 Å from an atom of N. An atom of N (2.9 Å from the guest) lies off the sites, 1.34 Å from an atom of N.", "guest's nearest atoms' distances, Å": {"Mo": [2.46, 2.46, 2.48, 2.49, 2.5, 2.51], "N": [2.81, 2.84, 2.88, 2.89, 2.9, 3.03, 3.05, 3.06, 3.17]}, "guest's Bader charge, e": -0.28, "guest's Bader volume, Å³": 16.6, "guest's moment, μB": 0.0, "relaxation volume, Å³": 30.6, "atoms around the guest (x y z from it, Å)": "Mo -1.39 -1.60 1.24; Mo 1.81 0.30 -1.64; Mo -1.53 0.23 -1.94; Mo -1.37 1.70 1.20; Mo 1.63 -1.62 0.99; Mo 1.65 1.67 0.90; N -0.46 -1.38 -2.40; N 0.06 -2.83 0.13; N 0.19 1.43 -2.49; N 0.02 2.89 0.10; N 0.88 -1.38 -2.39; N 0.19 1.54 2.60; N 0.16 -1.43 2.68; N -2.62 -1.40 -0.69; N -2.69 1.51 -0.70; N -2.75 0.06 1.84; N 3.03 -1.35 -0.65; N 2.86 0.08 1.84"}, "the highest saddle, in r²SCAN": {"on a hop in which": "an atom of Mo moves 1.74 Å, the guest moves 1.64 Å and an atom of N moves 1.34 Å", "guest's nearest atoms' distances, Å": {"N": [1.93], "Mo": [2.37, 2.38, 2.49]}, "guest's Bader charge, e": 0.63, "guest's Bader volume, Å³": 14.8, "guest's moment, μB": 0.0, "relaxation volume, Å³": 33.3, "atoms around the guest (x y z from it, Å)": "N 1.91 -0.33 0.03; Mo -0.85 -0.41 -2.18; Mo -1.14 1.18 1.72; Mo -0.84 -2.02 1.19; N 0.67 2.56 -0.01; N -2.24 1.07 -1.00; Mo 2.11 1.33 1.06; N 0.68 1.07 -2.56; Mo 2.14 -0.31 -1.89; N -2.08 -1.83 -0.79; N -2.34 -0.47 1.82; N 0.71 1.09 2.72; Mo 2.15 -2.01 0.99; N 0.73 -1.78 -2.48; Mo -0.74 2.54 -1.77; N 0.56 -3.16 0.02; N 0.74 -1.81 2.57"}, "path": {"about": "Energies here are r²SCAN's with the quicker settings, over form A, which is the lowest with the final ones. These hops can be repeated without end, and each round advances the guest by 2.85 Å along [0 1 0] on average.", "forms": {"A": {"energy, eV": 0.0, "form": "The guest is on a site of N, 0.15 Å from its centre. Empty or shared site: N (2.7 Å from the guest). An atom of N (2.8 Å from the guest) lies off the sites, 1.34 Å from an atom of N. An atom of N (2.9 Å from the guest) lies off the sites, 1.34 Å from an atom of N."}, "B": {"energy, eV": 1.7, "form": "The guest is on a site of Mo, 0.59 Å from its centre. An atom of Mo (2.5 Å from the guest) lies off the sites, 1.91 Å from an atom of N."}, "C": {"energy, eV": 2.77, "form": "The guest is on a site of N, 0.45 Å from its centre. An atom of N (1.9 Å from the guest) lies off the sites, 1.91 Å from an atom of Mo."}}, "hops": [{"from": "B", "to": "C", "in which": "an atom of Mo moves 1.74 Å, the guest moves 1.64 Å and an atom of N moves 1.34 Å", "top, eV": 3.46}, {"from": "C", "to": "B", "in which": "an atom of Mo moves 1.74 Å, the guest moves 1.64 Å and an atom of N moves 1.34 Å", "top, eV": 3.46}]}, "notes_on_the_results": {"doubts": ["With the quicker settings the perfect supercell distorts by itself, and gains 0.07 eV. Its defects may distort it differently, so their energies are uncertain by about that much."]}, "run_times": ["r²SCAN relaxation of the perfect supercell, in our DFT code (96 atoms): 48 s on 16 vCPUs (AMD EPYC).", "r²SCAN single points at the full cutoff, on the fine mesh with a search for lower electronic states, and on the coarse mesh, in our DFT code (96 atoms): 607 s on 16 vCPUs (AMD EPYC).", "single points in PBEsol, RPBE, optB86b-vdW, in our DFT code (96 atoms): 63 s on 8 vCPUs (AMD EPYC).", "relaxations of a reference crystal or molecule in each functional, in our DFT code, 8 runs (1 to 8 atoms): 6 to 66 s each on 8 vCPUs (AMD EPYC).", "a search for forms and paths with the learned potential PET-OMat-S 1.0, which only proposes structures (97 atoms): 2,288 s on 8 vCPUs (AMD EPYC).", "a stretch of the search for the lowest path, which is many r²SCAN relaxations and elastic bands, in our DFT code, 2 runs (97 atoms): 429 to 826 s each on one H100.", "a search for forms and paths with the learned potential PET-MAD-S 1.6, which only proposes structures (97 atoms): 6,265 s on 8 vCPUs (AMD EPYC).", "r²SCAN single points at the full cutoff, on the fine mesh with a search for lower electronic states, and on the coarse mesh, in our DFT code, 6 runs (97 atoms): 32 to 40 s each on one H100.", "single points in PBEsol, RPBE, optB86b-vdW, in our DFT code (97 atoms): 26 s on one H100."]}